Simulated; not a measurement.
{"formula": "CsMgH3", "space_group": "R-3m", "property": "point defect", "of": {"defect": "Cu on Mg's site", "site": ["Mg", "6c", 0, 0, 0.3791]}, "method": {"name": "r²SCAN supercell at one k-point, searched from several starting structures in PBEsol, corrected for its size, and set against HSE06's band edges", "program": "VASP 6.6.1, with our DFT code for the band edges and the permittivity, and pydefect 0.10.1 for the correction", "known_error": "Twenty-nine levels of Ti to Cu, nearly all in tetrahedral semiconductors, were 0.2 eV from measured ones on average, but both in gaps of over 3.5 eV were 0.8 too high; formation energies were 0.5 eV off for Schottky and Frenkel pairs, nearly all in halides, and a like calculation of neutral oxygen vacancies was 0.8 eV off."}, "notes": ["Where Cu has a partly filled d or f shell, its levels are less sure, since r²SCAN misplaces such a shell.", "The remaining notes are on the crystal's structure and ground state.", "The measured crystal that matches it was made under high pressure, and may be only metastable at normal pressure.", "The gap in r²SCAN is typically 20 to 30% too narrow, by our tests."], "caution": "Some of these results are doubtful; see the notes after them.", "values": {"host_band_gap_eV": 3.67, "stable_charges": [3, 2, 1, 0, -1], "further_charges_may_be_stable": true, "transition_levels": [{"charges": "+3/+2", "above_valence_band_eV": 0.64, "below_conduction_band_eV": 3.03}, {"charges": "+2/+1", "above_valence_band_eV": 0.7, "below_conduction_band_eV": 2.98}, {"charges": "+1/0", "above_valence_band_eV": 2.33, "below_conduction_band_eV": 1.35}, {"charges": "0/-1", "above_valence_band_eV": 2.35, "below_conduction_band_eV": 1.33}], "formation_energy_with_fermi_level_at_valence_band_top_eV": {"+3": -1.1, "+2": -0.46, "+1": 0.24, "0": 2.57, "-1": 4.91, "-2": 9.57}, "formation_energy_with_fermi_level_in_mid_gap_eV": 2.08, "growth_for_these_energies": {"chemical_potentials_from_elements_at_0_K_eV": {"Cu": -0.28, "Mg": 0.0}, "in_equilibrium_with": ["elemental Mg", "solid Cs₄Mg₃H₁₀ from the Materials Project", "solid Mg₂Cu from the Materials Project"]}, "unpaired_electrons": {"+3": 0, "+2": 1, "+1": 0, "0": 1, "-1": 0}, "capture_of_a_carrier": {"charge_before": 0, "captures": "hole", "zero_phonon_line_eV": 2.33, "relaxation_energy_eV": 1.51, "mean_phonon_energy_meV": null, "huang_rhys_factor": null, "classical_barrier_to_nonradiative_capture_eV": null, "emission_peak_if_radiative_eV": null, "emission_width_at_300_K_eV": null}}, "structure": {"cell": {"a": 6.232, "c": 22.249}, "sites": [["Cs", "3a", 0, 0, 0], ["Cs", "6c", 0, 0, 0.2132], ["Mg", "3b", 0, 0, 0.5], ["Mg", "6c", 0, 0, 0.3791], ["H", "9e", 0.5, 0, 0], ["H", "18h", 0.1362, 0.8638, 0.5591]], "relaxed_in": "r²SCAN", "starting_structure": "a measured one, of the deuterated compound, from the Crystallography Open Database"}, "ground_state": {"method": "r²SCAN", "program": "our DFT code", "energy_above_hull_meV_per_atom": 0, "magnetic_order": "none"}, "notes_on_the_results": {"notes": ["Charges from +3 to −3 were calculated, in a supercell of 60 atoms whose images lie 10.3 Å apart. There, at one mean-value k-point, away from Γ, VASP relaxed 28 defect structures with PBEsol, and then, with r²SCAN, the best at each charge that the defect held. A relaxation stops, often at its first step in the second functional, once it is predicted to gain under 4 meV more in the first or 8 meV in the second, and that gain is counted. One that runs out of steps may have up to 50 meV left. The size correction (after Kumagai and Oba) uses a static permittivity of 7.9. Of two sites it is on the one that is lowest at a charge of −1, by 0.10 eV in PBEsol. Its other charges were started only there, and on another site its levels may differ.", "Aligned by the mean electrostatic potential, HSE06's valence-band top lies 0.41 eV below r²SCAN's, and its conduction-band bottom 0.02 eV above r²SCAN's, whose gap is 3.25 eV with the supercell's settings. Unless it is said below, a deep level stays put while those edges move, so its depth changes by that edge's shift.", "At a charge of −1, it has 4 H at 1.66 to 1.82 Å, where Mg had 6 H at 2.01 to 2.07 Å (of which 2 H are now 2.95 to 3.21 Å away), and lies 0.8 Å off the site. At a charge of 0, with one unpaired electron and 60% of the atoms' spin on one Cu, it has 5 H at 1.66 to 1.79 Å, where Mg had 6 H at 2.01 to 2.07 Å (of which 1 H is now 2.95 Å away), and lies 0.5 Å off the site. At a charge of +1, it has 5 H at 1.61 to 2.18 Å, where Mg had 6 H at 2.01 to 2.07 Å (of which 1 H is now 2.95 Å away), and lies 0.4 Å off the site, and 2 H atoms have moved 2.7 to 3.1 Å off their sites, and two H have formed a bond of 0.80 Å. At a charge of +2, with one unpaired electron and 55% of the atoms' spin on one Cu, it has 5 H at 1.62 to 2.17 Å, where Mg had 6 H at 2.01 to 2.07 Å (of which 1 H is now 2.81 Å away), and lies 0.4 Å off the site, and 2 H atoms have moved 2.9 to 3.3 Å off their sites, and two H have formed a bond of 0.76 Å. At a charge of +3, it has 4 H at 1.48 to 1.53 Å, where Mg had 6 H at 2.01 to 2.07 Å (of which 2 H are now 2.21 to 2.85 Å away), and lies 0.4 Å off the site, and 2 H atoms have moved 3.0 to 3.4 Å off their sites, and two H have formed a bond of 0.76 Å.", "By these energies the crystal can't form from H₂ at 1000 K and 1 bar (−0.71 eV for H), so the growth that needs the least of that gas is taken, whether or not it is the best.", "At a charge of 0 the defect can capture a hole from the valence-band top, which frees 2.33 eV. The atoms then rearrange, by 7.3 amu^½ Å in mass-weighted distance, and give 1.51 eV to phonons, so the emission peaks at 0.82 eV. Of that relaxation, 0.32 eV is the correction for the cell's size, mostly for the ions' polarisation beyond it. The motion and its forces are only those within the cell. An atom moves by 1.5 Å or more, so that distance is too long if a like site lies nearer. By the forces that set off that motion, the phonons' mean energy is 96 meV, and so the Huang–Rhys factor is 16. That makes the band 0.90 eV wide at half its height in the cold, and 0.92 eV at 300 K. The two states' parabolas cross 0.11 eV up, which is the classical barrier to capture without light. Any error in HSE06's gap passes into these energies. One pair of parabolas doesn't describe so long a move, so the phonons' energy, the Huang–Rhys factor and the barrier can't be trusted. This isn't the light of a transition within Cu's own d or f shells, which wasn't calculated. By these energies so much of what the capture frees goes to phonons that it would hardly give light, so its peak and width are only for information. The hole is taken from its band's edge, though by this method it first traps itself in this crystal, by 0.42 eV, which would lower the zero-phonon line by as much. In our tests in GaN, this method's emission peaks were 0.15 to 0.9 eV too low.", "With the Fermi level at the valence-band top, the formation energy is 14.33 eV at a charge of −3. By these runs that charge is never stable, and in a larger cell the defect may not keep it.", "With the Fermi level less than 0.37 eV above the valence-band top its energy is below zero, so it would form until it had pushed the Fermi level back.", "The size correction reaches 2.2 eV, so the energy at a charge of +3 is less sure. The charges +2 and 0 are stable by 0.03 eV at most, which is within this method's error, so they may not all be stable. No charge more positive than +3 was calculated, though it may reach one, so a level may be missing, and the formation energy too high. Each charge's spin was chosen at a k-point that splits degenerate levels, and in PBEsol unless another came close there, so a higher one may be the true one. Only the nearest neighbours are listed, so longer bonds may be left out. HSE06 often makes so wide a gap too narrow, by a few tenths of an eV or, in the widest, by over 2 eV, so levels may lie further from one edge or both than is given, and one just inside the true gap may be missed. The edges' error also passes into the formation energies of charged states, and of those with a shallow or localised carrier.", "Another form of this crystal is 3 meV per atom lower, so this one may be unstable to a distortion that this supercell can't hold."]}, "run_times": {"this_property": ["Our DFT code, r²SCAN single point (15 atoms, 49 k-points): 6 s on 4 vCPUs (Intel Xeon).", "Our DFT code, HSE06 single point with band energies (15 atoms, 25 k-points, bands at 2 k-points): 21 s on 16 vCPUs (AMD EPYC).", "Our DFT code, r²SCAN single point with band energies (15 atoms, 108 k-points, bands at 4 k-points): 10 s on 4 vCPUs (Intel Xeon).", "Our DFT code, r²SCAN DFPT Γ-point phonons, permittivity and Born charges with their ground state (15 atoms, 49 k-points, further k-points of its own for the field's response): 17 s on 16 vCPUs (AMD EPYC).", "pydefect, finite-size charge corrections, 33 runs: 2 to 4 s each on 4 vCPUs (Intel Xeon), summing to 79 s.", "Its runs, timed or not, include those on the perfect crystal, and any on an element, but not those behind its hull of competing phases."]}}